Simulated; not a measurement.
{"formula": "RbFeZrSe3", "space_group": "P2_1/m", "property": "relaxed structure and formation energy", "method": {"name": "r²SCAN+rVV10", "program": "dft"}, "notes": ["A learned potential took the relaxation's first steps, and DFT finished it. No distortion of lower symmetry was looked for, except any that an order of spins or orbitals brings, so the crystal may be unstable against one.", "The hull is built from a list of measured and predicted phases of these elements, in the same method. Most of those were relaxed by a learned potential and then loosely by DFT, which in a few left the potential's cell as it was.", "In our tests the cohesive energies of 22 transition metals missed by 0.4 eV per atom on average, and a compound carries its elements' errors in proportion.", "A label such as Se1 counts that element's sites, in the structure's order.", "Our list of phases has no other structure of this formula, so none was compared.", "Its gap is called direct or indirect in the zone of the magnetic cell, which is twice as large as the crystal's primitive cell and folds its bands.", "r²SCAN's large moments can open a gap in a chalcogenide or pnictide of Fe, Co or Ni that is really a metal, as FeSe is, though a real gap may also be over twice as wide.", "r²SCAN+rVV10 can choose the wrong magnetic order, or give one to a crystal that really has none."], "values": {"formation_energy_eV_per_atom": -1.265, "energy_above_hull_meV_per_atom": 0, "cohesive_energy_eV_per_atom": 4.57, "band_gap_eV": 0.28, "gap_is_direct": false, "least_direct_gap_eV": 0.35, "density_g_per_cm3": 5.0, "volume_Å3_per_atom": 26.0, "magnetic_order": "antiferromagnetic", "kind_of_order_is_decided_in_this_method": true, "net_moment_μB_per_formula_unit": 0.0, "dimensions_of_bonding": 3, "is_polar": false, "nearest_neighbours_Å": {"Fe–Se": 2.42, "Zr–Se": 2.7, "Rb–Se": 3.36}, "neighbours": {"Rb": "7 Se at 3.36 to 3.47 Å", "Fe": "4 Se (1 at 2.42, 2 at 2.46 and 1 at 2.51 Å), 2 Fe at 2.94 Å and 2 Zr at 2.97 Å [FeSe₄ tetrahedron, angles 102 to 118°]", "Zr": "6 Se (2 at 2.70, 3 at 2.74 and 1 at 2.77 Å) and 2 Fe at 2.97 Å [ZrSe₆ octahedron, angles 84 to 100°]", "Se1": "1 Fe at 2.42 Å, 2 Zr at 2.70 Å and 3 Rb (2 at 3.44 and 1 at 3.46 Å)", "Se2": "3 Zr (2 at 2.74 and 1 at 2.77 Å) and 2 Rb at 3.36 Å", "Se3": "3 Fe (2 at 2.46 and 1 at 2.51 Å), 1 Zr at 2.74 Å and 2 Rb at 3.47 Å"}, "shortest_distances_of_other_pairs_Å": {"Rb–Rb": 3.89, "Zr–Zr": 3.89}, "lowest_mixture_of_other_formulas": [{"formula": "RbZr4Se8", "space_group": "R-3m", "share_of_atoms": 0.382, "formation_energy_eV_per_atom": -1.6, "structure_is_from": "Alexandria"}, {"formula": "Rb2ZrSe3", "space_group": "Cmcm", "share_of_atoms": 0.294, "formation_energy_eV_per_atom": -1.586, "structure_is_by_analogy": true}, {"formula": "RbFe2Se3", "space_group": "Cmcm", "share_of_atoms": 0.235, "formation_energy_eV_per_atom": -0.786, "structure_is_from": "the Materials Project"}, {"formula": "Fe", "share_of_atoms": 0.088}], "energy_above_that_mixture_meV_per_atom": -2}, "structure": {"cell": {"a": 8.993, "b": 3.887, "c": 9.778, "beta": 114.09}, "sites": [["Rb", "2e", 0.2347, 0.25, 0.2534], ["Fe", "2e", 0.095, 0.25, 0.6156], ["Zr", "2e", 0.6944, 0.25, 0.1594], ["Se", "2e", 0.1115, 0.25, 0.8691], ["Se", "2e", 0.5246, 0.25, 0.8507], ["Se", "2e", 0.7928, 0.25, 0.4642]], "relaxed_in": "r²SCAN+rVV10", "before_relaxation": {"source": "a calculated one from the Alexandria database", "space_group": "P2_1/m", "cell": {"a": 9.299, "b": 3.851, "c": 9.88, "beta": 114.65}, "sites": [["Rb", "2e", 0.2216, 0.25, 0.2473], ["Fe", "2e", 0.071, 0.25, 0.5921], ["Zr", "2e", 0.6833, 0.25, 0.1635], ["Se", "2e", 0.1203, 0.25, 0.8556], ["Se", "2e", 0.5341, 0.25, 0.8533], ["Se", "2e", 0.782, 0.25, 0.4609]]}}, "notes_on_the_results": {"notes": ["Through its 4 Se, Fe shares edges with 2 Fe and 2 Zr, and corners with 2 Fe (Fe–Se–Fe 104°) and 1 Zr. Through its 6 Se, Zr shares edges with 2 Fe and 4 Zr, and a corner with 1 Fe. That count leaves out Rb.", "The formation energy is relative to bcc Rb, ferromagnetic bcc Fe, ω-Zr (lower in r²SCAN+rVV10 than its usual form) and trigonal Se."], "on_the_method": {"known_error": "On compounds with a large volume per atom in our tests, it missed measured formation enthalpies by 0.06 eV per atom and volumes by 1.7% on average. Its competing phases and elements may have used any of our builds. Put on one zero, their energies agreed within 0.13 meV per atom in nine of ten, but about one magnetic run in fifty ended in another state."}}, "run_times": {"relaxation_and_ground_state": ["The learned potential PET-OMat, first guess at the structure, which DFT may not use (12 atoms): 10 s on 4 vCPUs (AMD EPYC).", "r²SCAN+rVV10 single point (12 atoms, 32 k-points, spin-polarised): 36 s on 4 vCPUs (Intel Xeon).", "r²SCAN+rVV10 single point, 24 runs: from 10 s (12 atoms, 120 k-points, light settings) to 67 s (24 atoms, 60 k-points, spin-polarised, light settings) on 16 vCPUs, summing to 12 min.", "r²SCAN+rVV10 relaxation, 2 runs (spin-polarised): 47 s (12 atoms, 120 k-points, 6 steps) and 66 s (24 atoms, 64 k-points, 7 steps) on 16 vCPUs (Intel Xeon).", "r²SCAN+rVV10 single point with band energies, 3 runs (24 atoms, 80 k-points, spin-polarised): from 61 s (bands at 10 k-points) to 1.8 min (bands at 78 k-points) on 16 vCPUs (Intel Xeon), summing to 4.3 min.", "Together these used 4.8 vCPU-hours."]}}